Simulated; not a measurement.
{"formula": "Ba2Co(OH)6", "space_group": "P2_1/c", "property": "magnetic ordering temperature, exchange couplings and magnons", "method": {"name": "r²SCAN+U (U = 2.3 eV on Co) fit to collinear orders' energies, with a classical Monte Carlo", "program": "The DFT code and UppASD 6.0.2", "known_error": "On oxides and fluorides with a U it was mostly too low, and came within a quarter of the measured ordering temperature for 7 of 9 in our first test but only 1 of 11 in a second, where it gave 0.1 to 2 times the measured one, and it was far too high for a ferromagnetic iodide."}, "notes": ["These values belong to the calculated collinear order, which may well not be the real one, and another order would have others.", "The couplings are from the energies of collinear orders, with the relaxed crystal held. 17 runs were made, in cells of up to 60 atoms. The k-meshes have 16 to 36 points.", "The magnons are from linear spin-wave theory without anisotropy.", "The Curie–Weiss temperature is much rougher than an ordering temperature, and can have the wrong sign where couplings compete.", "A coupling's neighbours are the number of such pairs that an atom of its first site has, on average.", "With the same couplings, quantum spins S would have mean-field and Curie–Weiss temperatures (S + 1)/S times as large as these classical ones.", "With a U the couplings and magnons may still be too strong. Classical spins order too low, which can hide that in the temperature.", "The remaining notes are on the crystal's structure and ground state.", "In our tests on oxides, the gap in r²SCAN with a U missed measured ones by 0.5 eV on average, and was about as often too wide as too narrow.", "r²SCAN+U can choose the wrong magnetic order, or give one to a crystal that really has none."], "caution": "Some of these results are doubtful; see the notes after them.", "structure": {"cell": {"a": 5.984, "b": 6.295, "c": 10.349, "beta": 124.94}, "sites": [["Ba", "4e", 0.2694, 0.0602, 0.7474], ["Co", "2a", 0, 0, 0], ["O", "4e", 0.1645, 0.0137, 0.2433], ["O", "4e", 0.2184, 0.7263, 0.0352], ["O", "4e", 0.3499, 0.2111, 0.0425], ["H", "4e", 0.2739, 0.1733, 0.4675], ["H", "4e", 0.3217, 0.5753, 0.8114], ["H", "4e", 0.3106, 0.7219, 0.9832]], "relaxed_in": "r²SCAN+U (U = 2.3 eV on Co)", "starting_structure": "a measured one from the Crystallography Open Database"}, "values": {"neel_temperature_K": 2.1, "mean_field_temperature_K": 3.2, "curie_weiss_temperature_K": -6.0, "model_keeps_the_order": true, "magnon_bandwidth_meV": 0.78, "fastest_magnon_speed_km_per_s": 0.51, "slowest_magnon_speed_km_per_s": 0.19, "mean_spins_with_what_they_induce_μB": {"Co": 3.0}, "chief_couplings": [{"pair": "Co–Co", "distance_Å": 5.98, "neighbours": 2, "spins": "parallel", "J_meV": -0.06}, {"pair": "Co–Co", "distance_Å": 6.06, "neighbours": 4, "spins": "opposed", "J_meV": -0.18}, {"pair": "Co–Co", "distance_Å": 6.08, "neighbours": 4, "spins": "opposed", "J_meV": -0.12}, {"pair": "Co–Co", "distance_Å": 6.3, "neighbours": 2, "spins": "parallel", "J_meV": -0.11}, {"pair": "Co–Co", "distance_Å": 8.48, "neighbours": 2, "spins": "parallel", "J_meV": 0.0}, {"pair": "Co–Co", "distance_Å": 8.69, "neighbours": 2, "spins": "parallel", "J_meV": 0.0}]}, "ground_state": {"method": "r²SCAN+U", "program": "dft", "energy_above_hull_meV_per_atom": 0, "magnetic_order": "antiferromagnetic"}, "notes_on_the_results": {"notes": ["They are fitted to E = −Σ J e·e over pairs of unit vectors, so a positive J favours parallel spins. There are 6 couplings, out to 8.7 Å, which take in those of longer bonds. The fit misses the energies by 0.00 meV per spin, where those energies span 1.2 meV per spin.", "All of one atom's couplings add up to: Co +0.83 meV. In such a sum each counts as positive where it favours this order. In the model, parallel spins lie 1.2 meV per spin above this order, with the structure held.", "In the model this order is stable against every small turn, so no spiral, canting or other order lies lower.", "Couplings that oppose this order cancel 30% of those that favour it. The Monte Carlo's figure is sensitive to errors in that share."]}, "run_times": {"this_property": ["r²SCAN+U single point, 17 runs (spin-polarised): from 10 s (30 atoms, 36 k-points) to 59 s (60 atoms, 16 k-points) on 16 vCPUs, summing to 6.8 min.", "UppASD, classical Heisenberg Monte Carlo temperature scan with the model's ground state and spin waves (2 spins and 16 couplings per cell, supercells of some thousands of spins): 20 s on 16 vCPUs (AMD EPYC).", "Together these used 1.9 vCPU-hours."]}}